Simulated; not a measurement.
{"formula": "BaNd2Ti3O10", "space_group": "P2_1/m", "property": "the electronic and static permittivities, Born charges and optical vibrations at Γ", "method": {"name": "the dielectric response, starting from the crystal as relaxed in RPBE", "program": "our DFT code", "run_in": "RPBE", "as_run": ["Our DFT code calculated the response to a field and the vibrations at Γ by perturbation theory in RPBE, for the relaxed crystal."], "by_quantity": ["birefringence: RPBE, of the electrons alone, at long wavelengths; in size", "refractive index: RPBE, of the electrons alone, at long wavelengths"], "in_general": "Perturbation theory gives the electronic permittivity and, except in most magnets, the Born charges. Where it can't take the ground state's functional, another stands in. Harmonic vibrations give the ions' part. Against measurements, r²SCAN's electronic permittivity was typically 5% off (HSE06's 2%), at worst 31% high or 66% low, and the top frequency 3%. Across 120 crystals, r²SCAN's static permittivity was typically 4% off below 20, and 21% above. Our DFT code gives the electrons' response and force constants. A repeat uses VASP. Our own scripts take slopes where runs give only forces or Berry phases, impose symmetry and sum rules, find the modes, and apply Gonze and Lee's formulas.", "caveats": ["Our PAW files hold the 4f electrons of Nd in the core, as those of a trivalent ion, so its 4f moments and levels are left out unless a method treats that shell by name."]}, "notes": ["Our DFT code calculated the response to a field and the vibrations at Γ by perturbation theory in RPBE, for the relaxed crystal."], "caution": "Some of these results are doubtful; see the notes after them.", "structure": {"cell": {"a": 7.833, "b": 7.72, "c": 14.721, "beta": 97.52}, "sites": [["Ba", "2e", 0.1282, 0.25, 0.5063], ["Ba", "2e", 0.636, 0.25, 0.5365], ["Nd", "2e", 0.2153, 0.25, 0.8511], ["Nd", "2e", 0.2941, 0.25, 0.1702], ["Nd", "2e", 0.7054, 0.25, 0.8432], ["Nd", "2e", 0.7854, 0.25, 0.1319], ["Ti", "2a", 0, 0, 0], ["Ti", "2b", 0.5, 0, 0], ["Ti", "4f", 0.0666, 0.5015, 0.2914], ["Ti", "4f", 0.4203, 0.501, 0.7043], ["O", "2e", 0.0935, 0.25, 0.2946], ["O", "2e", 0.4212, 0.25, 0.7472], ["O", "2e", 0.5544, 0.25, 0.288], ["O", "2e", 0.5525, 0.25, 0.983], ["O", "2e", 0.9377, 0.25, 0.9778], ["O", "2e", 0.9513, 0.25, 0.7557], ["O", "4f", 0.0566, 0.0484, 0.1302], ["O", "4f", 0.0839, 0.5472, 0.4099], ["O", "4f", 0.1873, 0.5167, 0.7483], ["O", "4f", 0.2436, 0.041, 0.9759], ["O", "4f", 0.3193, 0.5225, 0.2745], ["O", "4f", 0.3809, 0.033, 0.5842], ["O", "4f", 0.496, 0.5359, 0.8696]], "relaxed_in": "RPBE", "starting_structure": "a calculated one from the Materials Project"}, "values": {"electronic_permittivity": 5.28, "static_permittivity": null, "refractive_index": 2.298, "birefringence": 0.129, "lowest_optical_vibration_at_Γ_in_cm⁻¹": -126, "highest_vibration_at_Γ_without_the_longitudinal_shift_in_cm⁻¹": 830, "highest_vibration_at_Γ_with_the_longitudinal_shift_in_cm⁻¹": 832}, "notes_on_the_results": {"notes": ["Electronic permittivity ε∞, with the ions held: 5.52 along b, and from 4.93 to 5.39 in the plane of a and c, with a mean of 5.28. Well below the gap and above the vibrations, the mean gives a refractive index of 2.298, and the birefringence is 0.129.", "Born charges in e, as means over directions, with their range over an element's sites: Ba +3.02 to +3.10, Nd +3.89 to +3.98, Ti +5.44 to +5.95, O −2.97 to −2.44.", "The static permittivity is too unsure to count as a result. A vibration at Γ is imaginary, at 126i cm⁻¹, so in RPBE the crystal would distort, unless zero-point motion or heat holds it. The ions' response holds only at a minimum. Moving the atoms along the vibration at 126i cm⁻¹ would lower the space group to Pm. From the electrons and the real vibrations alone, the static permittivity would be 47.4 along b, and from 38.1 to 48.0 in the plane of a and c, with a mean of 44.5.", "Optical vibrations at Γ, without the longitudinal shift, run from 126i to 830 cm⁻¹, and number 189. Other imaginary ones lie at 100i, 81i and 34i cm⁻¹. The lowest one's kinetic energy is 51% Ti and 43% O, and the highest one's 75% O and 25% Ti. With the field that a long polar wave brings, the highest frequency in any direction is 832 cm⁻¹.", "By site, the lowest vibration's kinetic energy is 26% Ti2, 24% Ti1 and 17% O10."], "on_the_method": {"caveats": ["The static permittivity is too unsure to count as a result. A vibration at Γ is imaginary, at 126i cm⁻¹, so in RPBE the crystal would distort, unless zero-point motion or heat holds it.", "Other imaginary ones lie at 100i, 81i and 34i cm⁻¹."]}}, "run_times": {"this_calculation": ["Our DFT code, RPBE DFPT Γ-point phonons, permittivity and Born charges with their ground state (64 atoms, 18 k-points, 32-point k-mesh for the field's response in a reduced basis): 4.7 h on 16 vCPUs (Intel Xeon)."]}}